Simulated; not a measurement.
{"formula": "C10H6BrN3S", "space_group": "P-1", "property": "spin–orbit splittings at the band edges", "method": {"name": "r²SCAN with spin–orbit coupling", "program": "dft", "known_error": "In our tests on 11 semiconductors with no atom heavier than tellurium, r²SCAN's split-off energies were typically 5% under the measured ones (in Carrier and Wei, arXiv:cond-mat/0403409), while its gaps are usually too narrow, and its spin splittings have had only one test against measurement (Sakano et al., arXiv:1205.3005)."}, "notes": ["The bands, and so the gap, were made self-consistent with spin–orbit coupling, with no atom moved.", "The crystal has an inversion, which with time reversal keeps every level twofold, so no band's spins are split.", "Coordinates of k are in the reciprocal axes of the conventional cell.", "The remaining notes are on the crystal's structure and ground state.", "In a crystal of molecules, the gap in r²SCAN+rVV10 was typically 35 to 45% narrower than by G₀W₀ in our tests."], "structure": {"cell": {"a": 6.657, "b": 8.08, "c": 9.369, "alpha": 86, "beta": 89.17, "gamma": 76.94}, "sites": [["C", "2i", 0.0061, 0.2907, 0.4595], ["C", "2i", 0.0916, 0.4933, 0.7827], ["C", "2i", 0.1151, 0.4391, 0.2583], ["C", "2i", 0.1414, 0.0899, 0.6714], ["C", "2i", 0.1691, 0.3323, 0.3805], ["C", "2i", 0.2009, 0.6438, 0.5812], ["C", "2i", 0.2524, 0.5324, 0.7025], ["C", "2i", 0.3203, 0.894, 0.863], ["C", "2i", 0.3502, 0.0747, 0.6664], ["C", "2i", 0.4537, 0.9607, 0.7774], ["H", "2i", 0.1239, 0.4077, 0.8782], ["H", "2i", 0.2366, 0.4729, 0.1921], ["H", "2i", 0.3291, 0.2872, 0.4113], ["H", "2i", 0.4126, 0.4792, 0.7299], ["H", "2i", 0.3813, 0.0688, 0.207], ["H", "2i", 0.4291, 0.1434, 0.5897], ["N", "2i", 0.0088, 0.8109, 0.4192], ["N", "2i", 0.211, 0.8073, 0.3898], ["N", "2i", 0.3255, 0.7083, 0.4853], ["S", "2i", 0.0659, 0.9685, 0.813], ["Br", "2i", 0.3888, 0.7347, 0.0188]], "relaxed_in": "r²SCAN+rVV10", "starting_structure": "a measured one from the Crystallography Open Database"}, "values": {"r²SCAN_gap_without_the_coupling_eV": 2.52, "r²SCAN_gap_with_the_coupling_eV": 2.51, "valence_top_at": "near k = (0.4, 0.38, −0.15)", "conduction_bottom_at": "Γ", "valence_spin_splitting_meV": 0, "valence_spin_splitting_coefficient_α_eV_Å": 0, "conduction_spin_splitting_meV": 0, "conduction_spin_splitting_coefficient_α_eV_Å": 0}, "ground_state": {"method": "r²SCAN+rVV10", "program": "dft", "energy_above_hull_meV_per_atom": 370, "magnetic_order": "none"}, "notes_on_the_results": {"notes": ["Without the coupling, neither edge is a threefold level that lies clear of the other bands, so no split-off energy is given.", "The remaining notes are on the crystal's structure and ground state.", "Its volume ends 6% smaller than in the measured structure from which it began. The calculation leaves out thermal and zero-point expansion."]}, "run_times": {"this_property": ["r²SCAN single point, 2 runs (42 atoms): 6 s (24 k-points) and 22 s (80 k-points) on 16 vCPUs (AMD EPYC).", "r²SCAN single point with band energies, 2 runs (42 atoms, 24 k-points): 14 s (bands at 61 k-points) and 22 s (bands at 107 k-points) on 16 vCPUs.", "r²SCAN+SOC single point with band energies (42 atoms, 24 k-points, with a search for the band edges over many further k-points): 17 s on 16 vCPUs (AMD EPYC).", "Together these used 22 vCPU-minutes."]}}